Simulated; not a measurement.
{"formula": "K2EuO3", "space_group": "C2/c", "property": "magnetic ground state among collinear orders", "method": {"name": "r²SCAN", "program": "dft", "known_error": "On compounds whose moments are Eu's in our tests, it told rightly whether a magnet has a net moment or is an antiferromagnet in 40 of 65, gave a net moment to 25 of the 51 antiferromagnets, and gave moments to all 6 that have no magnetic order. Its competing phases and elements may have used any of our builds. Put on one zero, their energies agreed within 0.13 meV per atom in nine of ten, but about one magnetic run in fifty ended in another state."}, "notes": ["The moments are spins alone, and a site's is that within a sphere whose radius is about 0.4 of its atom's shortest bond.", "A label such as Eu1 counts that element's sites, in the structure's order.", "r²SCAN puts Eu's filled 4f levels too high, which narrows the gap of a compound of divalent Eu or closes it, and its volume can be 5% too small. It also binds trivalent Eu too weakly, by about 0.6 eV for each Eu atom beyond its usual error, in our test against measurement.", "Beside the open 4f shell of trivalent Ce, Eu or Yb, the gap in r²SCAN usually opens at the 4f levels, and was 4 to 8 times too narrow in our tests on five oxides."], "caution": "Some of these results are doubtful; see the notes after them.", "structure": {"cell": {"a": 6.217, "b": 10.786, "c": 12.503, "beta": 99.67}, "sites": [["K", "4c", 0.25, 0.25, 0], ["K", "4e", 0, 0.5862, 0.25], ["K", "8f", 0.2329, 0.4226, 0.5], ["Eu", "4e", 0, 0.2535, 0.25], ["Eu", "4e", 0, 0.9202, 0.25], ["O", "8f", 0.0832, 0.0824, 0.1521], ["O", "8f", 0.1588, 0.2225, 0.6519], ["O", "8f", 0.1526, 0.3936, 0.1515]], "relaxed_in": "r²SCAN", "starting_structure": "a guess, made by putting other elements into another crystal's structure, and relaxing or resizing it with learned potentials"}, "values": {"magnetic_order": "ferromagnetic", "kind_of_order_is_decided_in_this_method": false, "net_moment_μB_per_formula_unit": 5.0, "magnetisation_T": 0.56, "site_moments_μB": {"Eu1": 5.78, "Eu2": 5.78, "O1": -0.34, "O2": -0.35, "O3": -0.28}, "list_of_orders": [{"order": "parallel spins", "energy_meV_per_magnetic_atom": 0}, {"order": "spins opposed in none of the Eu1–Eu2 pairs at 3.59 Å, half of the Eu2–Eu2 pairs at 6.48 Å and none of the Eu1–Eu2 pairs at 7.18 Å", "energy_meV_per_magnetic_atom": 0.4}, {"order": "spins opposed in none of the Eu1–Eu2 pairs at 3.59 Å, all of the Eu2–Eu2 pairs at 6.48 Å and none of the Eu1–Eu2 pairs at 7.18 Å", "energy_meV_per_magnetic_atom": 0.8}, {"order": "spins opposed in all of the Eu1–Eu2 pairs at 3.59 Å, none of the Eu2–Eu2 pairs at 6.48 Å and all of the Eu1–Eu2 pairs at 7.18 Å", "energy_meV_per_magnetic_atom": 169}]}, "ground_state": {"method": "r²SCAN", "program": "dft", "energy_above_hull_meV_per_atom": 49}, "notes_on_the_results": {"notes": ["By their coarse meshes of k-points, the list's energies can be several meV off.", "Its Eu has a moment of about 6 μB, which marks it as trivalent, or nearly so. The real trivalent ion has no moment in its ground state, since its orbital moment, which is left out here, cancels its spin. r²SCAN also puts its one empty majority-spin 4f level at or just above the Fermi level, which closes any real gap or makes it far too narrow.", "The magnetic order is undecided, since the lowest states are too close to rank with confidence. One of them has opposed spins and no net moment, and the values are for another.", "This is the lowest state found from 23 collinear starts. The list's distances and energies, per Eu, are from rougher runs with fewer k-points, on the structure relaxed from parallel spins. With the full k-points, and relaxed only where that promised a gain, the best other state lies 0.4 meV per Eu higher. The list leaves out further states, from +51 up."]}}